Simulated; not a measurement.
{"formula": "Ga4As3N", "space_group": "P-43m", "property": "core-level binding energy in X-ray photoemission", "of": {"line": "As 3d5/2"}, "method": {"name": "HSE06 without the valence electrons' spin–orbit coupling, with a core electron taken out of one atom in a supercell of 32 atoms, and the valence electrons relaxed (ΔSCF)", "program": "The DFT code for the core holes in HSE06, with its own PAW data, and the DFT code for the rest", "known_error": "In our tests without moments, this calculation in HSE06 put 15 measured lines of elements past Ti too low by 0.4 to 2.8 eV, so only differences between one element's crystals should be set against measurements. None of those tests took the electron out of a crystal that is treated as having no gap, as is done here."}, "notes": ["The energies are the calculation's own, with no measured line to set their scale. In the supercell, the DFT code's search for a lower state of the electrons was off. Satellites, vibrations and surfaces are left out."], "caution": "The crystal's structure or ground state is in some doubt; see the notes after the results.", "values": {"binding_energy_from_the_fermi_level_eV": 39.83, "counted_from": "the Fermi level"}, "structure": {"cell": {"a": 5.374}, "sites": [["Ga", "4e", 0.2226, 0.2226, 0.2226], ["As", "3c", 0, 0.5, 0.5], ["N", "1a", 0, 0, 0]], "relaxed_in": "r²SCAN", "starting_structure": "an ordered model of a disordered alloy, made by putting other elements into a structure from the Materials Project or the Crystallography Open Database and relaxing it with the learned potential PET-OMat"}, "ground_state": {"method": "r²SCAN", "program": "dft", "energy_above_hull_meV_per_atom": 221, "magnetic_order": "none"}, "notes_on_the_results": {"notes": ["The same calculation in plain r²SCAN gives 40.86 eV. Part of that difference is the core's own, and alike in all of the element's crystals.", "In rigid bands the hole's electron would lie 0.81 eV above the Fermi level on average, so it was taken out of the supercell. The charged supercell's potential is aligned by the far atoms, with no other correction for its images. The crystal may not screen that charge fully, which would leave the energy a little too low. We haven't tested the supercell's size in HSE06.", "With the hole, the DFT code held the valence electrons' net moment at zero.", "The DFT code warns that the energy may depend on the supercell's size.", "The remaining notes are on the crystal's structure and ground state.", "The ground state's bands, in r²SCAN, touch or overlap only slightly, and that functional can close a real gap."]}, "run_times": {"this_property": ["HSE06 single point (8 atoms, 128 k-points): 35 s on 16 vCPUs (AMD EPYC).", "r²SCAN single point (8 atoms, 128 k-points): 7 s on 4 vCPUs (AMD EPYC).", "HSE06 ΔSCF core-level binding energy from a ground state and a spin-polarised core-hole run (32 atoms, 32 k-points): 6.7 min on 16 vCPUs (Intel Xeon).", "r²SCAN ΔSCF core-level binding energy from a ground state and a spin-polarised core-hole run (32 atoms, 32 k-points): 64 s on 16 vCPUs (Intel Xeon).", "Together these used 2.2 vCPU-hours."]}}